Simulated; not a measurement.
{"case": "H as an interstitial at the interface of C54-TiSi₂(010) on Si(001)", "method": "The results below are calculated by density functional theory, and not measured. Each follows the name of its functional. The learned potential PET-MAD relaxed 318 starting structures. From its lowest, the roomiest holes, forms found in other regions and displacements of the best, r²SCAN in our DFT code (PAW, 500 eV, Gaussian smearing of 0.1 eV) relaxed 33 to 0.02 eV/Å on a shifted 3×3 k-mesh, and gave the listed sites' values on 5×5. The slab has a dipole correction. Its two ends are held, at the distance that PET-MAD's relaxation or else the clean cell gave, unless r²SCAN's stress across it was over 0.3 GPa and so reset that. HSE06, also in our DFT code, ran on the whole cell at r²SCAN's structures. Its value is its difference from r²SCAN on 3×3, added to r²SCAN's. Taking that on 2×2 instead moves the energies and shifts that are given by up to 0.04 eV. For 3 of HSE06's sites our DFT code warned that a state with a gap or unpaired electrons might lie lower, which wasn't pursued. Band edges are the bulk crystal's in the same functional, placed in the cell by the potential at its atoms. For the lower density, only each region's lowest site, and any undistorted rival of a distorted one, were relaxed again by r²SCAN in a wider cell, with spin where they had it and values on 3×3. The meshes leave a change of under about 0.03 eV between the densities unresolved. A site has spin only where a moment is given. Nothing has spin–orbit coupling.", "check_against_measurements": "This method failed its check against measurements: r²SCAN missed 14 segregation and partition energies at silicides and germanides by 0.46 eV (root mean square), against 0.28 eV for guessing zero, though nearly all of those rest on one study each and about half weren't at equilibrium. Its shifts at the lowest site missed 22 measured changes in the effective barrier, mostly at unknown densities of dopant, by 0.26 eV, against 0.29 eV for guessing no change, and had the right sign for only 11 of the 15 that were 0.1 eV or more. No measurement tested the segregation energy from the semiconductor's interior, which site is lowest, the barriers themselves, or any value in HSE06 or at the lower density.", "numerical_checks": "In 24 cases at contacts, r²SCAN single points in VASP came within 0.08 eV of our DFT code's for one segregation energy each and any shift, and a finer k-mesh moved those by up to 0.04 eV. A longer search found no lower site for that energy but for a form of Se in Si that only a dense sheet can take. A slab thinner by a fifth moved four dopants' energies at one contact by up to 0.07 eV from the semiconductor's interior and 0.13 eV from the metal's.", "limits": "This is one ordered interface at 0 K, with one dopant atom in each cell. It has no steps, dislocations, vacancies, clusters or second phases, which can dominate a real sample, and nothing tests whether so much of the dopant would dissolve.", "interface": "Calculated figures here are r²SCAN's, unless another method is named. C54-TiSi₂ (space group Fddd, with a = 8.23, b = 4.78 and c = 8.52 Å before straining) is laid with its (010) face on Si(001), and its [1 0 0] direction along the semiconductor's [3 1 0]. The semiconductor has r²SCAN's own lattice, and the contact is strained to fit it, by +4.6% along that direction and +1.0% across it. That leaves it under a mean tension of 5.6 GPa, which a relaxed film lacks. That stress lowers a dopant's energy inside the contact by about 0.17 eV for each 5 Å³ that it adds, and does the opposite for one that shrinks the crystal. This orientation was picked because it fits a small cell, and needn't be the one in which a real film grows. The Si ends in a plane of 5 Si, with 1 bond between those atoms. The next plane has 1 Ti, and the one over it 4 Si and 2 Ti. The bonds from the semiconductor to the contact, up to 1.2 times the sum of the covalent radii, are 18 Si–Ti of 2.52 to 3.15 Å and 6 Si–Si of 2.41 to 2.45 Å. The slab has 29 Å of the semiconductor under 17 Å of the contact. The contact's far face is held on the strained crystal's sites, and is bare. The clean slab is calculated without spin, though r²SCAN would give that face moments of up to 0.5 μB an atom. Hydrogen closes every bond of the semiconductor's far face. The learned potential PET-MAD searched over where each crystal ends and how the two lie, with single atoms of Ti and Si added or removed, and r²SCAN relaxed 10 of its lowest structures. The lowest of those was taken. Short anneals with that potential then found no lower arrangement of the same atoms. The search may have missed a lower structure, and kept only abrupt ones, so any mixing or further reaction of the two crystals is left out. The structure wasn't compared with a measured one.", "definitions": "The segregation energy is that of the cell with H on the lowest site found at the interface, less that with it on the lowest found in one side's interior, both as an interstitial. It is negative where the dopant prefers the interface, which reaches from about 3.4 Å under the boundary to 4.2 Å over it. The boundary is the height at which Si, below, meets C54-TiSi₂. The energies in sites count from that lowest site at the interface. Every cell is neutral and has one dopant, so in an interior too the dopants form a sheet. Its carriers can pass to the other side, 1 to 2 nm away, so that reference isn't a bulk crystal's at a set Fermi level. The shift is the doped cell's barrier for electrons less the clean cell's, from the electrostatic potential at the deep atoms of each side, so that it includes any band bending in the first 1 to 2 nm. The barrier for holes changes by as much the other way. A barrier lies between the Fermi level and a band edge of bulk Si, and is negative where the Fermi level is in that band. H was also tried in place of Si or Ti, with DFT only where the potential put that near the lowest. Sites that replace different atoms are compared at the chemical potentials that the crystals Si and TiSi₂ set.", "warnings": ["In r²SCAN the fit leaves C54-TiSi₂ under a mean tension of 5.6 GPa, which can move a misfitting dopant's energy there by tenths of an eV from a relaxed film's."], "dopant_density_in_1e14_per_cm2": 1.35, "segregation_energy_eV": {"from the interior of Si": {"r2SCAN": -1.66, "HSE06": -1.8}, "from the interior of C54-TiSi₂": {"r2SCAN": -0.39, "HSE06": -0.37}}, "electron_barrier_shift_eV": {"r2SCAN": -0.04, "HSE06": -0.04}, "lowest_site_at_the_interface": {"relaxed_in": "r2SCAN", "place": "the interface", "sort": "as an interstitial", "height_over_the_boundary_A": -0.3, "neighbours": "1 Si at 1.77 Å and 2 Ti at 1.94 to 1.97 Å"}, "partition_energy_eV": {"inside C54-TiSi₂ less inside Si": {"r2SCAN": -1.27, "HSE06": -1.43}}, "barriers_eV": {"r2SCAN": {"clean": {"for electrons": 0.27, "for holes": 0.51}, "doped": {"for electrons": 0.23, "for holes": 0.55}}, "HSE06": {"clean": {"for electrons": 0.38, "for holes": 0.77}, "doped": {"for electrons": 0.34, "for holes": 0.81}}}, "at_a_lower_density_in_r2SCAN": {"dopant_density_in_1e14_per_cm2": 0.67, "segregation_energy_eV": {"from the interior of Si": -1.65, "from the interior of C54-TiSi₂": -0.4}, "electron_barrier_shift_eV": -0.01, "neighbours_at_the_interface": "1 Si at 1.78 Å and 2 Ti at 1.95 to 1.96 Å"}, "sites": [{"relaxed_in": "r2SCAN", "place": "the interior of Si", "sort": "as an interstitial", "height_over_the_boundary_A": -14.4, "neighbours": "2 Si at 1.61 Å", "counts_as_the_interface": false, "energy_eV": {"r2SCAN": 1.66, "HSE06": 1.8}, "raises_the_upper_ends_levels_against_the_lowers_by_eV": {"r2SCAN": 0.26}}, {"relaxed_in": "r2SCAN", "place": "the interface", "sort": "as an interstitial", "height_over_the_boundary_A": -1.8, "neighbours": "1 Si at 1.57 Å and 1 Ti at 1.99 Å", "largest_move_of_another_atom_A": 1.0, "counts_as_the_interface": true, "energy_eV": {"r2SCAN": 0.22}, "electron_barrier_shift_eV": {"r2SCAN": -0.02}}, {"relaxed_in": "r2SCAN", "place": "the interface", "sort": "as an interstitial", "height_over_the_boundary_A": -0.3, "neighbours": "1 Si at 1.77 Å and 2 Ti at 1.94 to 1.97 Å", "counts_as_the_interface": true, "energy_eV": {"r2SCAN": 0.0, "HSE06": 0.0}, "electron_barrier_shift_eV": {"r2SCAN": -0.04, "HSE06": -0.04}}, {"relaxed_in": "r2SCAN", "place": "the interface", "sort": "as an interstitial", "height_over_the_boundary_A": 0.8, "neighbours": "1 Si at 1.82 Å and 2 Ti at 1.86 to 1.93 Å", "counts_as_the_interface": true, "energy_eV": {"r2SCAN": 0.19}, "electron_barrier_shift_eV": {"r2SCAN": -0.01}}, {"relaxed_in": "r2SCAN", "place": "the interface", "sort": "as an interstitial", "height_over_the_boundary_A": 0.8, "neighbours": "2 Ti at 1.84 to 1.92 Å", "counts_as_the_interface": true, "energy_eV": {"r2SCAN": 0.2}, "electron_barrier_shift_eV": {"r2SCAN": -0.02}}, {"relaxed_in": "r2SCAN", "place": "the second atomic layer of C54-TiSi₂", "sort": "in place of Si", "height_over_the_boundary_A": 2.6, "neighbours": "1 Si at 1.80 Å and 2 Ti at 1.87 to 1.92 Å", "replaces_atom": 124, "moved_off_that_site_A": 1.1, "counts_as_the_interface": true, "energy_eV": {"r2SCAN": 0.16}, "electron_barrier_shift_eV": {"r2SCAN": 0.03}}, {"relaxed_in": "r2SCAN", "place": "the interior of C54-TiSi₂", "sort": "as an interstitial", "height_over_the_boundary_A": 8.5, "neighbours": "2 Ti at 1.84 to 1.90 Å and 2 Si at 1.85 Å", "counts_as_the_interface": false, "energy_eV": {"r2SCAN": 0.41}}, {"relaxed_in": "r2SCAN", "place": "the interior of C54-TiSi₂", "sort": "as an interstitial", "height_over_the_boundary_A": 10.6, "neighbours": "1 Si at 1.79 Å and 2 Ti at 1.82 to 1.89 Å", "counts_as_the_interface": false, "energy_eV": {"r2SCAN": 0.39, "HSE06": 0.37}}], "change_in_an_electrons_potential_energy": {"about": "In r²SCAN, with the dopant on that lowest site: the median over the other atoms in slices of 4 Å, against the deep atoms of Si.", "height_over_the_boundary_A": [-29, -26, -22, -18, -14, -10, -6, -2, 2, 6, 10, 14, 17], "eV": [0.0, 0.0, 0.0, 0.0, 0.0, 0.0, 0.0, 0.0, 0.02, 0.03, 0.04, 0.04, 0.04]}, "structures": {"about": "Cartesian positions in Å, both relaxed in r²SCAN. The doped one has the lowest site at the interface, and began from PET-MAD's relaxed structure. Atoms count from 1.", "cell": [[3.8496, 7.6993, 0.0], [-7.6993, 3.8496, 0.0], [0.0, 0.0, 59.586]], "boundary_z": 36.43, "held_atoms": [1, 2, 9, 10, 17, 18, 25, 26, 33, 34, 41, 42, 43, 44, 45, 46, 47, 48, 49, 50, 173, 174, 175, 176, 177, 178, 200, 201, 202, 203, 204, 205], "clean": ["Si -3.531 3.839 7.873", "Si -3.879 5.763 9.159", "Si -1.948 1.913 10.519", "Si -1.911 3.838 11.879", "Si -3.836 11.537 13.239", "Si 0.011 1.913 14.600", "Si -1.914 9.612 15.961", "Si -5.763 3.837 17.322", "Si -3.531 7.689 7.875", "Si -3.879 9.614 9.160", "Si -1.949 5.763 10.519", "Si -1.911 7.688 11.878", "Si 0.014 3.838 13.239", "Si 0.011 5.762 14.600", "Si -5.763 5.762 15.961", "Si -5.763 7.687 17.322", "Si -7.380 3.839 7.875", "Si -0.028 1.913 9.161", "Si -1.948 9.613 10.519", "Si -5.760 3.838 11.879", "Si 0.014 7.687 13.239", "Si 0.011 9.612 14.600", "Si 1.936 5.762 15.961", "Si 1.936 7.686 17.322", "Si 0.321 3.838 7.875", "Si -0.029 5.763 9.159", "Si -5.798 5.763 10.520", "Si -5.761 7.688 11.879", "Si -3.836 3.838 13.240", "Si -3.839 5.763 14.600", "Si -1.914 1.912 15.961", "Si -1.913 3.837 17.321", "Si 0.317 7.688 7.872", "Si -0.027 9.613 9.159", "Si 1.900 5.764 10.519", "Si 1.938 7.688 11.879", "Si -3.836 7.688 13.239", "Si -3.838 9.612 14.600", "Si -1.914 5.762 15.961", "Si -1.913 7.687 17.322", "H -2.058 3.840 7.670", "H -4.098 3.837 6.500", "H -4.095 7.688 6.501", "H -2.058 7.689 7.674", "H -5.907 3.838 7.671", "H 3.602 7.690 6.502", "H -0.246 3.837 6.502", "H 1.794 3.838 7.672", "H 1.790 7.686 7.668", "H -0.251 7.690 6.500", "Si 0.012 7.686 18.684", "Si 0.012 9.612 20.044", "Si 1.936 5.760 21.405", "Si 1.936 7.684 22.766", "Si -3.835 7.686 24.127", "Si -3.837 9.610 25.489", "Si -1.905 5.751 26.850", "Si -1.908 7.671 28.208", "Si 0.021 3.839 29.586", "Si -3.837 3.837 18.683", "Si -3.837 5.761 20.044", "Si -1.913 1.911 21.406", "Si -1.912 3.836 22.767", "Si -3.840 11.534 24.127", "Si 0.008 1.909 25.487", "Si -1.916 9.605 26.854", "Si -5.755 3.841 28.201", "Si 0.012 7.683 29.579", "Si -3.838 7.686 18.683", "Si -3.838 9.611 20.044", "Si -1.913 5.761 21.406", "Si -1.911 7.687 22.766", "Si 0.015 3.834 24.127", "Si 0.018 5.758 25.489", "Si -5.761 5.760 26.838", "Si -5.768 7.680 28.202", "Si -3.844 3.828 29.583", "Si -3.838 11.536 18.683", "Si 0.012 1.912 20.044", "Si -1.912 9.611 21.405", "Si -5.764 3.837 22.766", "Si 0.012 7.685 24.130", "Si 0.008 9.612 25.489", "Si 1.941 5.765 26.854", "Si 1.934 7.698 28.210", "Si -3.843 7.651 29.551", "Si 0.011 3.836 18.683", "Si 0.012 5.761 20.044", "Si -5.762 5.761 21.404", "Si -5.760 7.684 22.766", "Si -3.839 3.836 24.126", "Si -3.831 5.761 25.487", "Si -1.919 1.918 26.850", "Si -1.911 3.834 28.227", "Si -7.679 3.871 29.552", "Si 0.011 5.763 30.950", "Si -5.757 5.755 32.384", "Si -5.655 7.774 33.661", "Si -3.944 3.662 35.020", "Si -4.582 5.644 36.228", "Si 0.014 9.603 30.949", "Si 1.999 5.780 32.226", "Si 2.007 7.657 33.621", "Si -3.801 7.712 35.158", "Si -3.839 9.612 36.748", "Si -3.857 5.744 30.957", "Si -1.898 1.907 32.310", "Si -1.922 3.835 33.662", "Si 3.833 7.658 35.160", "Si 0.685 2.072 36.230", "Si -3.834 9.611 30.833", "Si -1.931 5.760 32.307", "Si -1.978 7.708 33.617", "Si 0.112 4.029 34.951", "Si -0.353 5.997 36.362", "Si 0.034 1.926 30.965", "Si -1.970 9.592 32.232", "Si -5.851 3.742 33.677", "Si 0.014 7.683 34.804", "Si 0.394 9.356 36.374", "Ti -2.752 6.849 37.665", "Ti -5.762 5.777 38.760", "Si 1.625 6.012 37.725", "Si -0.051 3.373 38.125", "Si -2.544 2.439 38.929", "Si -1.269 5.300 38.936", "Ti -4.808 2.893 40.024", "Ti -3.836 9.631 41.186", "Si -0.351 2.052 40.127", "Si 2.253 7.442 40.070", "Si -0.561 6.504 41.273", "Si 0.587 8.920 41.274", "Ti -2.869 6.760 42.425", "Si 1.619 6.043 42.448", "Si 0.325 3.584 42.434", "Ti -1.080 0.867 37.678", "Ti 0.019 7.718 38.804", "Si -3.754 4.366 38.090", "Si -1.603 9.394 37.723", "Si -4.512 8.205 38.916", "Si -3.165 11.054 38.918", "Ti 0.992 4.835 40.039", "Ti -1.911 3.861 41.201", "Si -2.228 7.977 40.060", "Si -3.476 5.657 40.122", "Si -6.337 4.548 41.267", "Si -5.185 7.016 41.266", "Ti -0.953 0.960 42.428", "Si -4.145 4.136 42.434", "Si -1.593 9.377 42.445", "Ti -1.884 3.823 36.472", "Ti -5.761 5.784 43.600", "Si -2.524 2.618 43.611", "Si -1.297 5.104 43.611", "Ti -4.798 2.901 44.789", "Ti -3.836 9.634 45.983", "Si -0.323 2.212 44.799", "Si 2.271 7.431 44.808", "Si -0.603 6.457 45.992", "Si 0.631 8.962 45.993", "Ti -2.872 6.744 47.177", "Ti -5.760 5.784 48.353", "Si 1.600 6.068 47.183", "Si 0.354 3.576 47.178", "Si -2.526 2.635 48.361", "Si -1.295 5.084 48.361", "Ti -4.799 2.898 49.555", "Ti -3.835 9.633 50.735", "Si -0.326 2.189 49.562", "Si 2.277 7.450 49.563", "Si -0.602 6.476 50.767", "Si 0.631 8.942 50.768", "Ti -2.873 6.745 51.897", "Ti -5.760 5.783 53.086", "Si 1.596 6.060 51.897", "Si 0.357 3.582 51.898", "Si -2.529 2.619 53.086", "Si -1.290 5.097 53.085", "Ti 0.013 7.712 43.602", "Si -4.449 8.388 43.618", "Si -3.224 10.879 43.618", "Ti 0.976 4.818 44.790", "Ti -1.911 3.860 45.987", "Si -2.244 7.988 44.808", "Si -3.498 5.507 44.798", "Si -6.380 4.536 45.990", "Si -5.141 7.033 45.989", "Ti -0.950 0.975 47.177", "Ti 0.014 7.709 48.352", "Si -4.176 4.143 47.178", "Si -1.573 9.350 47.183", "Si -4.449 8.405 48.363", "Si -3.222 10.862 48.363", "Ti 0.977 4.819 49.555", "Ti -1.911 3.859 50.736", "Si -2.249 7.967 49.563", "Si -3.495 5.529 49.562", "Si -6.375 4.555 50.769", "Si -5.145 7.012 50.770", "Ti -0.948 0.971 51.897", "Ti 0.014 7.708 53.086", "Si -4.179 4.135 51.897", "Si -1.568 9.356 51.898", "Si -4.454 8.393 53.086", "Si -3.215 10.872 53.085"], "doped": ["Si -3.531 3.839 7.865", "Si -3.879 5.763 9.152", "Si -1.950 1.915 10.512", "Si -1.916 3.841 11.872", "Si -3.841 11.541 13.233", "Si 0.003 1.918 14.594", "Si -1.923 9.618 15.956", "Si -5.775 3.845 17.317", "Si -3.531 7.689 7.867", "Si -3.879 9.614 9.152", "Si -1.950 5.765 10.511", "Si -1.916 7.690 11.871", "Si 0.008 3.842 13.233", "Si 0.003 5.768 14.594", "Si -5.773 5.769 15.956", "Si -5.775 7.694 17.317", "Si -7.380 3.839 7.867", "Si -0.028 1.913 9.153", "Si -1.949 9.615 10.511", "Si -5.765 3.840 11.872", "Si 0.008 7.692 13.233", "Si 0.003 9.617 14.594", "Si 1.927 5.769 15.956", "Si 1.924 7.694 17.317", "Si 0.321 3.838 7.867", "Si -0.029 5.763 9.151", "Si -5.799 5.765 10.513", "Si -5.766 7.691 11.872", "Si -3.841 3.842 13.233", "Si -3.847 5.768 14.594", "Si -1.923 1.919 15.956", "Si -1.925 3.844 17.316", "Si 0.317 7.688 7.864", "Si -0.027 9.613 9.151", "Si 1.899 5.766 10.512", "Si 1.934 7.690 11.872", "Si -3.841 7.692 13.233", "Si -3.847 9.617 14.594", "Si -1.923 5.769 15.956", "Si -1.925 7.694 17.318", "H -2.058 3.840 7.662", "H -4.098 3.837 6.493", "H -4.095 7.688 6.493", "H -2.058 7.689 7.667", "H -5.907 3.838 7.663", "H 3.602 7.690 6.495", "H -0.246 3.837 6.495", "H 1.794 3.838 7.664", "H 1.790 7.686 7.660", "H -0.251 7.690 6.492", "Si -0.001 7.695 18.679", "Si -0.003 9.622 20.040", "Si 1.920 5.772 21.402", "Si 1.916 7.697 22.764", "Si -3.855 7.700 24.124", "Si -3.861 9.624 25.487", "Si -1.929 5.765 26.849", "Si -1.935 7.688 28.205", "Si -0.007 3.855 29.589", "Si -3.850 3.846 18.678", "Si -3.853 5.771 20.040", "Si -1.930 1.923 21.403", "Si -1.932 3.848 22.765", "Si -3.860 11.548 24.125", "Si -0.015 1.924 25.486", "Si -1.941 9.623 26.852", "Si -5.782 3.859 28.200", "Si -0.019 7.700 29.579", "Si -3.851 7.696 18.679", "Si -3.854 9.621 20.041", "Si -1.930 5.773 21.402", "Si -1.931 7.699 22.763", "Si -0.006 3.848 24.124", "Si -0.006 5.773 25.487", "Si -5.785 5.778 26.837", "Si -5.796 7.699 28.202", "Si -3.873 3.845 29.582", "Si -3.851 11.545 18.679", "Si -0.004 1.922 20.040", "Si -1.929 9.623 21.402", "Si -5.783 3.849 22.763", "Si -0.009 7.700 24.127", "Si -0.015 9.627 25.488", "Si 1.916 5.781 26.853", "Si 1.907 7.713 28.212", "Si -3.869 7.673 29.549", "Si -0.002 3.846 18.678", "Si -0.004 5.771 20.041", "Si -5.779 5.772 21.400", "Si -5.780 7.696 22.763", "Si -3.860 3.850 24.124", "Si -3.855 5.776 25.485", "Si -1.943 1.932 26.850", "Si -1.938 3.849 28.227", "Si -7.705 3.891 29.555", "Si -0.027 5.780 30.951", "Si -5.783 5.763 32.386", "Si -5.683 7.797 33.637", "Si -3.991 3.740 35.117", "Si -4.761 5.740 36.235", "Si -0.018 9.621 30.949", "Si 1.968 5.804 32.211", "Si 1.974 7.674 33.612", "Si -3.852 7.758 35.158", "Si -3.833 9.657 36.719", "Si -3.891 5.765 30.951", "Si -1.936 1.933 32.315", "Si -1.991 3.861 33.670", "Si 3.798 7.696 35.146", "Si 0.564 2.134 36.206", "Si -3.853 9.632 30.836", "Si -1.975 5.779 32.308", "Si -2.018 7.722 33.626", "Si 0.057 4.070 34.872", "Si -0.241 6.007 36.375", "Si 0.003 1.944 30.973", "Si -1.992 9.613 32.247", "Si -5.860 3.758 33.702", "Si -0.015 7.704 34.803", "Si 0.396 9.362 36.378", "Ti -2.749 6.799 37.628", "Ti -5.770 5.772 38.768", "Si 1.683 5.998 37.776", "Si -0.066 3.380 38.179", "Si -2.526 2.484 38.928", "Si -1.259 5.292 38.954", "Ti -4.805 2.886 40.012", "Ti -3.826 9.614 41.179", "Si -0.353 2.030 40.148", "Si 2.256 7.440 40.084", "Si -0.549 6.490 41.273", "Si 0.591 8.918 41.272", "Ti -2.860 6.746 42.410", "Si 1.633 6.035 42.450", "Si 0.340 3.581 42.436", "Ti -1.085 0.866 37.692", "Ti 0.037 7.736 38.780", "Si -3.835 4.340 37.993", "Si -1.626 9.387 37.717", "Si -4.490 8.175 38.930", "Si -3.165 11.063 38.927", "Ti 1.015 4.829 40.047", "Ti -1.901 3.857 41.203", "Si -2.203 7.975 40.051", "Si -3.480 5.614 40.088", "Si -6.327 4.534 41.273", "Si -5.170 6.995 41.265", "Ti -0.947 0.952 42.432", "Si -4.137 4.123 42.433", "Si -1.587 9.368 42.445", "Ti -1.852 3.829 36.489", "Ti -5.753 5.772 43.598", "Si -2.515 2.613 43.612", "Si -1.291 5.093 43.611", "Ti -4.792 2.894 44.786", "Ti -3.832 9.624 45.981", "Si -0.315 2.205 44.799", "Si 2.278 7.427 44.809", "Si -0.598 6.450 45.989", "Si 0.634 8.956 45.993", "Ti -2.868 6.740 47.175", "Ti -5.758 5.779 48.351", "Si 1.604 6.063 47.181", "Si 0.358 3.571 47.175", "Si -2.525 2.629 48.360", "Si -1.293 5.081 48.359", "Ti -4.797 2.896 49.554", "Ti -3.835 9.631 50.734", "Si -0.323 2.190 49.561", "Si 2.279 7.447 49.561", "Si -0.601 6.474 50.766", "Si 0.630 8.938 50.768", "Ti -2.873 6.745 51.897", "Ti -5.760 5.783 53.086", "Si 1.596 6.060 51.897", "Si 0.357 3.582 51.898", "Si -2.529 2.619 53.086", "Si -1.290 5.097 53.085", "Ti 0.021 7.705 43.598", "Si -4.439 8.372 43.617", "Si -3.219 10.867 43.618", "Ti 0.984 4.812 44.789", "Ti -1.906 3.854 45.986", "Si -2.237 7.979 44.803", "Si -3.490 5.503 44.795", "Si -6.375 4.527 45.988", "Si -5.138 7.024 45.988", "Ti -0.945 0.971 47.176", "Ti 0.016 7.704 48.350", "Si -4.172 4.138 47.175", "Si -1.569 9.346 47.179", "Si -4.447 8.399 48.361", "Si -3.219 10.857 48.359", "Ti 0.979 4.817 49.555", "Ti -1.910 3.857 50.734", "Si -2.247 7.966 49.561", "Si -3.494 5.525 49.561", "Si -6.376 4.551 50.768", "Si -5.145 7.010 50.769", "Ti -0.948 0.971 51.897", "Ti 0.014 7.708 53.086", "Si -4.179 4.135 51.897", "Si -1.568 9.356 51.898", "Si -4.454 8.393 53.086", "Si -3.215 10.872 53.085", "H -1.986 5.766 36.167"]}, "run_times": ["r²SCAN relaxation in our DFT code, 36 runs (205 to 206 atoms): 275 to 1,102 s each on 16 vCPUs (AMD EPYC, Intel Xeon).", "search of the dopant's sites with the learned potential PET-MAD (205 atoms): 824 s on 16 vCPUs (Intel Xeon).", "r²SCAN single point in our DFT code, 19 runs (2 to 206 atoms): 3 to 737 s each on 16 vCPUs (AMD EPYC).", "r²SCAN relaxation in our DFT code, 7 runs (206 to 411 atoms): 339 to 847 s each on 32 vCPUs (AMD EPYC, Intel Xeon).", "run in our DFT code that needed a larger machine (206 atoms): 804 s on 16 vCPUs (AMD EPYC).", "r²SCAN single point in our DFT code, 5 runs (206 to 411 atoms): 261 to 594 s each on 32 vCPUs (AMD EPYC, Intel Xeon).", "HSE06 single point in our DFT code, 8 runs (205 to 206 atoms): 220 to 600 s each on 32 vCPUs (AMD EPYC).", "r²SCAN band edges of a bulk crystal in our DFT code, 2 runs (2 atoms): 5 s each on 16 vCPUs (AMD EPYC).", "HSE06 band edges of a bulk crystal in our DFT code (2 atoms): 7 s on 16 vCPUs (AMD EPYC)."]}